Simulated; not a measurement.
{"formula": "CePdPb", "space_group": "P-62m", "property": "magnetic moments under pressure", "method": {"name": "r²SCAN, from cells of slightly less and more volume with the shape and atoms relaxed, at 0 K", "program": "dft", "known_error": "In our tests of r²SCAN on three strongly magnetic metals, the net moment's fall with pressure was within 12% of the measured one in two of them, but three times too small in YFe₂, and in 29 crystals whose d ln m/d ln V was 1 or more, another meta-GGA found no magnetic order in half, and typically differed by a factor of two in the rest."}, "notes": ["The values leave out spin–orbit coupling.", "The remaining notes are on the crystal's structure and ground state.", "r²SCAN leaves the 4f electron of trivalent Ce at the Fermi level, which can make an insulator a metal. A partly filled 4f shell has several states in r²SCAN, and a calculation can end in one that is up to 0.1 eV per atom above the lowest.", "r²SCAN can give a metal moments that are too large, or that the real one lacks, and can choose the wrong order."], "caution": "Some of these results are doubtful; see the notes after them.", "structure": {"cell": {"a": 7.785, "c": 4.185}, "sites": [["Ce", "3f", 0.4118, 0, 0], ["Pd", "1a", 0, 0, 0], ["Pd", "2d", "1/3", "2/3", 0.5], ["Pb", "3g", 0.7448, 0, 0.5]], "relaxed_in": "r²SCAN", "starting_structure": "a calculated one from the Open Quantum Materials Database"}, "values": {"log_moment_slope_with_log_volume": 0.22, "hydrostatic_bulk_modulus_GPa": 81.0}, "ground_state": {"method": "r²SCAN", "program": "dft", "energy_above_hull_meV_per_atom": 0, "magnetic_order": "ferromagnetic", "kind_of_order_is_decided_in_this_method": false}, "notes_on_the_results": {"notes": ["With 2% less and more volume (steps of 0.02 in ln V), and the shape and atoms relaxed, in the same magnetic order, the pressure changes by +1.70 and −1.54 GPa, which is a bulk modulus of 81.0 GPa. Each 1% of volume changes a by 0.34% and c by 0.32%.", "The integral of the spin density's size, which is 0.39 μB per atom, changes by −0.44% when squeezed and by +0.44% when stretched, so d ln m/d ln V is 0.22. The net moment changes by −0.002 and +0.002 μB per formula unit.", "Its elastic constants didn't settle whether the structure is mechanically stable, and these results are for it with its symmetry kept.", "The remaining notes are on the crystal's structure and ground state.", "The magnetic order is undecided, since the states that were compared may fill their orbitals differently.", "Spin–orbit coupling takes the ground state's density of states at the Fermi level from 0.37 to 0.00 per eV per atom."]}, "run_times": {"this_property": ["r²SCAN relaxation in a fixed cell, 10 runs (9 atoms, 588 k-points, spin-polarised): from 2.0 min (1 step) to 6.0 min (2 steps) on 16 vCPUs (AMD EPYC), summing to 43 min."]}}